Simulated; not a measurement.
{"formula": "Sr2CeZrO6", "space_group": "P2_1/c", "property": "band gap", "method": {"name": "HSE06, without phonons or spin–orbit coupling, but for the values that name the coupling", "program": "dft", "known_error": "In our three tests on gaps that end in an empty f level, HSE06 without spin–orbit coupling lay 0 to 1.1 eV above the measured optical gap."}, "notes": ["HSE06's band edges were sought on its k-mesh, at points where the ground state's bands lie at or near their edges, and where its own levels pointed to a narrower gap. So a place that symmetry doesn't fix is usually taken from those bands, and is only rough.", "Coordinates of k are in the reciprocal axes of the conventional cell."], "structure": {"cell": {"a": 5.901, "b": 6.015, "c": 10.251, "beta": 124.98}, "sites": [["Sr", "4e", 0.2606, 0.0423, 0.7496], ["Ce", "2a", 0, 0, 0], ["Zr", "2d", 0.5, 0, 0.5], ["O", "4e", 0.165, 0.0329, 0.2587], ["O", "4e", 0.2636, 0.6993, 0.0488], ["O", "4e", 0.3543, 0.2146, 0.0515]], "relaxed_in": "r²SCAN", "starting_structure": "a calculated one from the Alexandria database"}, "values": {"band_gap_eV": 4.34, "gap_type": "indirect, but nearly direct", "valence_top_at": "near k = (0.13, 0.01, 0.25)", "conduction_bottom_at": "zone-boundary point k = (0.5, 0, 0)", "least_direct_gap_eV": 4.36, "least_direct_gap_at": "near k = (0.45, 0.01, −0.61)", "band_gap_with_spin_orbit_eV": 4.25}, "ground_state": {"method": "r²SCAN", "program": "dft", "energy_above_hull_meV_per_atom": 23, "band_gap_eV": 2.68, "magnetic_order": "none"}, "notes_on_the_results": {"notes": ["The gap with spin–orbit coupling is HSE06's, less the 0.09 eV that the coupling takes from the gap in r²SCAN on this structure."]}, "run_times": {"this_property": ["HSE06 single point with band energies (20 atoms, 36 k-points, bands at 12 k-points): 5.5 min on 16 vCPUs (Intel Xeon).", "r²SCAN+SOC single point with band energies (20 atoms, 36 k-points, with a search for the band edges over many further k-points): 28 s on 16 vCPUs (Intel Xeon).", "Together these used 95 vCPU-minutes.", "Of these, the runs added for a study of the band edges with spin–orbit coupling (methods run: r²SCAN+SOC) used 7.5 vCPU-minutes.", "A calculation may also rest on runs that weren't added for it."]}}